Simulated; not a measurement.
{"formula": "Ta3Cr", "space_group": "P4/mmm", "property": "relaxed structure and formation energy", "method": {"name": "r²SCAN", "program": "dft", "known_error": "On magnetic metals in our tests, it missed measured formation enthalpies by 0.08 eV per atom and volumes by 2% on average. Its competing phases and elements may have used any of our builds. Put on one zero, their energies agreed within 0.13 meV per atom in nine of ten, but about one magnetic run in fifty ended in another state."}, "notes": ["A learned potential took the relaxation's first steps, and DFT finished it. No distortion of lower symmetry was looked for, except any that an order of spins or orbitals brings, so the crystal may be unstable against one.", "The values with spin–orbit coupling rest on a further run, with no atom moved and the spins started along c. All the others leave it out.", "The hull is built from a list of measured and predicted phases of these elements, in the same method. Most of those were relaxed by a learned potential and then loosely by DFT, which in a few left the potential's cell as it was.", "In our tests the cohesive energies of 22 transition metals missed by 0.4 eV per atom on average, and a compound carries its elements' errors in proportion.", "The states at the Fermi level are averaged over about 0.1 eV.", "A label such as Ta1 counts that element's sites, in the structure's order.", "The formation energy is relative to bcc Ta and antiferromagnetic bcc Cr.", "r²SCAN puts the magnetic metals Cr, Fe and Co too low in energy beside many of their compounds, so one that has been made can seem unstable, most of all where that element is among its competing phases. In our tests, the formation energies of CoSb, Co₂P, Zr₂Co, HfCo₂, FeGe, FeSi and Cr₃Si lay about 0.1 to 0.2 eV per atom above measured ones, but those of Pt's alloys with Cr or Fe (CrPt₃, FePt, FePt₃ and Fe₃Pt) lay about as far below.", "r²SCAN can give a metal moments that are too large, or that the real one lacks, and can choose the wrong order."], "caution": "Some of these results are doubtful; see the notes after them.", "structure": {"cell": {"a": 3.168, "c": 6.561}, "sites": [["Ta", "1a", 0, 0, 0], ["Ta", "2h", 0.5, 0.5, 0.2705], ["Cr", "1b", 0, 0, 0.5]], "relaxed_in": "r²SCAN", "before_relaxation": {"source": "a calculated one from the Alexandria database", "space_group": "P4/mmm", "cell": {"a": 3.181, "c": 6.571}, "sites": [["Ta", "1a", 0, 0, 0], ["Ta", "2h", 0.5, 0.5, 0.2696], ["Cr", "1b", 0, 0, 0.5]]}}, "values": {"formation_energy_eV_per_atom": 0.074, "energy_above_hull_meV_per_atom": 81, "cohesive_energy_eV_per_atom": 6.77, "band_gap_eV": 0.0, "states_at_fermi_level_per_eV_per_atom": 1.04, "unenhanced_sommerfeld_coefficient_mJ_per_K2_per_mol_of_atoms": 2.45, "density_g_per_cm3": 15.0, "volume_Å3_per_atom": 16.46, "magnetic_order": "antiferromagnetic", "kind_of_order_is_decided_in_this_method": false, "net_moment_μB_per_formula_unit": 0.0, "formation_energy_with_spin_orbit_eV_per_atom": 0.066, "band_gap_with_spin_orbit_eV": 0.0, "states_at_fermi_level_with_spin_orbit_per_eV_per_atom": 1.06, "dimensions_of_bonding": 3, "is_polar": false, "nearest_neighbours_Å": {"Ta–Cr": 2.7, "Ta–Ta": 2.86}, "neighbours": {"Ta1": "12 Ta (8 at 2.86 and 4 at 3.17 Å) and 2 Cr at 3.28 Å", "Ta2": "4 Cr at 2.70 Å and 10 Ta (9 at 2.86 to 3.17 and 1 at 3.55 Å)", "Cr": "10 Ta (8 at 2.70 and 2 at 3.28 Å) and 4 Cr at 3.17 Å"}, "lowest_mixture_of_other_formulas": [{"formula": "Ta", "space_group": "P-42_1m", "share_of_atoms": 0.75, "formation_energy_eV_per_atom": -0.01, "lies_below_the_elements_reference": true, "structure_is_from": "the Materials Project"}, {"formula": "Cr", "share_of_atoms": 0.25}], "energy_above_that_mixture_meV_per_atom": 81}, "notes_on_the_results": {"notes": ["Another structure of this formula, one built by analogy with a form of Ta₃W, in space group Fm-3m, lies 55 meV per atom above the crystal.", "The magnetic order is undecided, since the lowest states are too close to rank with confidence."]}, "run_times": {"relaxation_and_ground_state": ["The learned potential PET-OMat, first guess at the structure, which DFT may not use (4 atoms): 8 s on 4 vCPUs (Intel Xeon).", "r²SCAN single point, 14 runs: from 3 s (4 atoms, 486 k-points, light settings) to 31 s (8 atoms, 676 k-points, spin-polarised) on 4 vCPUs (Intel Xeon), summing to 2.7 min.", "r²SCAN single point, 2 runs (spin-polarised): 13 s (16 atoms, 128 k-points, light settings) and 15 s (8 atoms, 1,734 k-points) on 16 vCPUs (AMD EPYC).", "r²SCAN relaxation, 3 runs (4 atoms, spin-polarised): from 13 s (576 k-points, 5 steps) to 17 s (486 k-points, 7 steps) on 4 vCPUs (Intel Xeon), summing to 46 s.", "r²SCAN relaxation, 8 runs (spin-polarised): from 11 s (8 atoms, 288 k-points, 4 steps) to 38 s (8 atoms, 1,734 k-points, 5 steps) on 16 vCPUs (AMD EPYC), summing to 2.6 min.", "r²SCAN single point, 2 runs (8 atoms, spin-polarised, light settings): 17 s (256 k-points) and 20 s (243 k-points) on 4 vCPUs (Intel Xeon).", "r²SCAN single point (16 atoms, 128 k-points, spin-polarised, light settings): 31 s on 16 vCPUs (AMD EPYC).", "r²SCAN single point with band energies (8 atoms, 676 k-points, bands at 175 k-points, spin-polarised): 14 s on 16 vCPUs (AMD EPYC).", "r²SCAN single point with density of states (8 atoms, 243 k-points, 1,944-point k-mesh for the density of states, spin-polarised): 11 s on 16 vCPUs (AMD EPYC).", "r²SCAN+SOC single point with density of states (8 atoms, 243 k-points, 1,944-point k-mesh for the density of states): 34 s on 16 vCPUs (AMD EPYC).", "Together these used 89 vCPU-minutes."]}}